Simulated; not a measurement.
{"formula": "NbSe2", "space_group": "P6_3mc", "property": "magnetic ground state among collinear orders", "method": {"name": "r²SCAN+rVV10", "program": "dft", "known_error": "On metals with no moment on V to Ni or in an f shell in our tests, it told rightly whether a magnet has a net moment or is an antiferromagnet in 4 of 7, gave moments to 7 of 18 that have no magnetic order, and made weak magnets' moments several times too large. Its competing phases and elements may have used any of our builds. Put on one zero, their energies agreed within 0.13 meV per atom in nine of ten, but about one magnetic run in fifty ended in another state."}, "notes": ["The moments are spins alone, and a site's is that within a sphere whose radius is about 0.4 of its atom's shortest bond.", "A label such as Nb2 counts that element's sites, in the structure's order.", "r²SCAN+rVV10 can give a metal moments that are too large, or that the real one lacks, and can choose the wrong order."], "caution": "Some of these results are doubtful; see the notes after them.", "values": {"magnetic_order": "ferromagnetic", "kind_of_order_is_decided_in_this_method": false, "net_moment_μB_per_formula_unit": 0.88, "magnetisation_T": 0.15, "site_moments_μB": {"Nb2": 0.54, "Nb1": 0.53}, "spin_polarisation_at_fermi_level_percent": -65, "list_of_orders": [{"order": "parallel spins", "energy_meV_per_magnetic_atom": 0}, {"order": "spins opposed in none of the Nb–Nb pairs at 6.40 Å and all at 6.77 Å", "energy_meV_per_magnetic_atom": 0.9}, {"order": "spins opposed in half of the Nb–Nb pairs at 6.40 Å and half at 6.77 Å", "energy_meV_per_magnetic_atom": 1.4}, {"order": "spins opposed in all of the Nb–Nb pairs at 6.40 Å and none at 6.77 Å", "energy_meV_per_magnetic_atom": 1.6}]}, "structure": {"cell": {"a": 3.474, "c": 25.715}, "sites": [["Nb", "2b", "1/3", "2/3", 0], ["Nb", "2b", "1/3", "2/3", 0.2487], ["Se", "2a", 0, 0, 0.0646], ["Se", "2a", 0, 0, 0.435], ["Se", "2b", "1/3", "2/3", 0.684], ["Se", "2b", "1/3", "2/3", 0.8137]], "relaxed_in": "r²SCAN+rVV10", "starting_structure": "a calculated one from the Alexandria database"}, "ground_state": {"method": "r²SCAN+rVV10", "program": "dft", "energy_above_hull_meV_per_atom": 0}, "notes_on_the_results": {"notes": ["By their coarse meshes of k-points, the list's energies can be several meV off.", "The polarisation is averaged over about 0.1 eV, and is negative since it favours the minority spin.", "The crystal's relaxation moved far from the starting structure.", "The crystal's relaxation began in space group C222_1 with 12 atoms in the primitive cell, and didn't keep that symmetry, though it ended within 0.03 Å of some that it had lacked.", "The magnetic order is undecided, since the lowest states are too close to rank with confidence. One of them has opposed spins and no net moment, and the values are for another.", "This is the lowest state found from 13 collinear starts. The list's distances and energies, per Nb, are from rougher runs with fewer k-points, on the structure to which parallel spins first relaxed. With the two compared states relaxed and with the full k-points, the best other state lies 1.6 meV per Nb higher. The list leaves out further states, from +2.3 up.", "Parallel spins gain 7.9 meV per Nb by a distortion that changes the crystal's symmetry, to which an opposed order led, and the comparison allows for that.", "It isn't a half-metal: the minority spin has a gap of 0.12 eV, but the Fermi level lies 0.11 eV above it."]}}